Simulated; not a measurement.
{"formula": "Y4Bi2SbAs", "space_group": "P2/m", "property": "electric field gradients and quadrupole couplings", "method": {"name": "r²SCAN+rVV10", "program": "dft", "known_error": "In our tests on 74 crystals, 83 quadrupole couplings of various elements lay typically 10% from the measured ones, and within 25% four times in five, though small ones can be far off."}, "notes": ["The gradients are for atoms at rest. Vzz is the tensor's principal value of largest size. A coupling is the size of eQVzz/h, for the isotope's tabulated quadrupole moment Q (Stone, IAEA, INDC(NDS)-0833, 2021, and for Bi arXiv:2503.19488). A site's number counts its element's sites in the structure's order. The gradients are calculated with harder PAW data than usual, which can change the gradients at elements other than Bi by about a tenth.", "Spin–orbit coupling is left out, which can move the gradients at and beside Bi and Sb. In our tests it moved some heavy elements' by next to nothing, and Bi's in Bi₂Se₃ by over half."], "caution": "Some of these results are doubtful; see the notes after them.", "structure": {"cell": {"a": 7.518, "b": 4.332, "c": 7.542, "beta": 109.32}, "sites": [["Y", "2m", 0.2546, 0, 0.7389], ["Y", "2n", 0.2631, 0.5, 0.2662], ["Bi", "1a", 0, 0, 0], ["Bi", "1e", 0.5, 0.5, 0], ["Sb", "1f", 0, 0.5, 0.5], ["As", "1g", 0.5, 0, 0.5]], "relaxed_in": "r²SCAN+rVV10", "starting_structure": "a calculated one from the Alexandria database"}, "values": {"sites": {"Y1": {"Vzz_1e21_V_per_m2": 0.64, "asymmetry": 0.12}, "Y2": {"Vzz_1e21_V_per_m2": -0.69, "asymmetry": 0.08}, "Bi1": {"Vzz_1e21_V_per_m2": 1.6, "asymmetry": 0.96, "Vzz_axis": "towards a neighbouring Y", "isotope": "209Bi", "quadrupole_coupling_size_MHz": 16.3, "highest_NQR_line_MHz": 2.51}, "Bi2": {"Vzz_1e21_V_per_m2": 1.48, "asymmetry": 0.82, "Vzz_axis": "at 46° to its shortest bond (to Y)", "isotope": "209Bi", "quadrupole_coupling_size_MHz": 15.1, "highest_NQR_line_MHz": 2.38}, "Sb": {"Vzz_1e21_V_per_m2": -1.06, "asymmetry": 0.6, "isotope": "121Sb", "quadrupole_coupling_size_MHz": 13.9, "highest_NQR_line_MHz": 3.94}, "As": {"Vzz_1e21_V_per_m2": -0.83, "asymmetry": 0.89, "isotope": "75As", "quadrupole_coupling_size_MHz": 6.27, "highest_NQR_line_MHz": 3.52}}}, "ground_state": {"method": "r²SCAN+rVV10", "program": "dft", "energy_above_hull_meV_per_atom": 28, "magnetic_order": "none"}, "notes_on_the_results": {"notes": ["At Bi1, a coarser mesh of k-points changes the gradient by 19%.", "At Bi2, a coarser mesh of k-points changes the gradient by 14%.", "By Löwdin's projections, Bi1's p orbital along the axis of Vzz holds 1.31 electrons, and the two across it 1.32 each on average; Bi2's p orbital along the axis of Vzz holds 1.32 electrons, and the two across it 1.32 each on average. These counts move charge from anions to cations, so they compare only between sites with like neighbours, and to about 0.03 electron. In our tests an imbalance of under 0.2 electron followed the gradient poorly.", "At Y1, Y2, Sb and As, a coarser mesh of k-points may change the gradient by up to a quarter, or by 0.04 × 10²¹ V/m² where it is small.", "Where the asymmetry is near 1, Vzz's sign and axis say little."]}, "run_times": {"this_property": ["r²SCAN+rVV10 single point with electric field gradients, 2 runs (8 atoms, 800 eV cutoff): 59 s (864 k-points) and 1.7 min (1,760 k-points) on 16 vCPUs (AMD EPYC).", "r²SCAN+rVV10 single point (8 atoms, 384 k-points): 17 s on 16 vCPUs (AMD EPYC).", "Together these used 47 vCPU-minutes."]}}